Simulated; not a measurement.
{"formula": "SrPdBi", "space_group": "P-6m2", "property": "Bader charges", "method": {"name": "r²SCAN+rVV10, with Bader's analysis of the density", "program": "our DFT code", "known_error": "In our tests on over 100 crystals, our DFT code's and VASP's mean charges of an element differed by 0.01 e in the median, and by about 0.3 e at most, in perchlorates, where our DFT code's match a calculation with all the electrons."}, "notes": ["A Bader charge is not an oxidation state: in a salt it's usually smaller, and in an alloy it also counts how the atoms share the space.", "Our own script averages the atoms' charges, and gives any maximum of the density on a bond between two like atoms of a non-metal or metalloid to those atoms.", "Electrons between the atoms, as in an electride, count as an atom's unless the density has a maximum there.", "The values leave out spin–orbit coupling."], "caution": "The crystal's structure or ground state is in some doubt; see the notes after the results.", "structure": {"cell": {"a": 4.737, "c": 4.226}, "sites": [["Sr", "1a", 0, 0, 0], ["Pd", "1d", "1/3", "2/3", 0.5], ["Bi", "1f", "2/3", "1/3", 0.5]], "relaxed_in": "r²SCAN+rVV10", "starting_structure": "a calculated one from the Alexandria database"}, "values": {"mean_charges_e": {"Sr": 1.41, "Pd": -0.8, "Bi": -0.61}, "mean_basin_volumes_Å3": {"Sr": 19.6, "Pd": 27.9, "Bi": 34.7}}, "ground_state": {"method": "r²SCAN+rVV10", "program": "our DFT code", "energy_above_hull_meV_per_atom": 24, "magnetic_order": "none"}, "notes_on_the_results": {"notes": ["The remaining notes are on the crystal's structure and ground state.", "The crystal lies 24 meV per atom above another structure of this formula, one built by analogy with a form of CaPdBi, in space group Pnma."]}, "run_times": {"this_property": ["Our DFT code, r²SCAN+rVV10 single point with Bader charges (3 atoms, 2,940 k-points): 24 s on 4 vCPUs (Intel Xeon)."]}}